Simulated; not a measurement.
{"formula": "VNi12Ga3", "space_group": "P4/mmm", "property": "plasma frequency and Fermi velocity", "method": {"name": "r²SCAN", "program": "The DFT code and BoltzTraP2 26.3.1", "known_error": "In our tests on 28 metals, its plasma frequencies missed the measured ones by 13% in the median and were mostly too high, most of all in the magnets Fe and FeSn, at 1.7 and 2.6 times the measured."}, "notes": ["BoltzTraP2 interpolated the bands from 308 irreducible k-points. The sums over the Fermi surface are at 300 K, without spin–orbit coupling. The plasma frequency is Drude's, unscreened. All electrons are taken to have one mean free path λ, which isn't calculated. Correlations that make electrons heavier are left out.", "These are the figures of the magnetic order that is given, and can change much with that order."], "caution": "The crystal's structure or ground state is in some doubt; see the notes after the results.", "values": {"plasma_frequency_eV": 2.2, "rms_fermi_velocity_1e5_m_per_s": 1.97, "resistivity_times_mean_free_path_1e-16_ohm_m2": 23.8, "lowest_plasma_frequency_eV": 1.71, "highest_plasma_frequency_eV": 2.41, "resistivity_times_mean_free_path_along_best_axis_1e-16_ohm_m2": 20.1, "resistivity_times_mean_free_path_along_worst_axis_1e-16_ohm_m2": 37.5, "spin_polarisation_of_current_percent": 3}, "structure": {"cell": {"a": 3.534, "c": 14.089}, "sites": [["V", "1a", 0, 0, 0], ["Ni", "1c", 0.5, 0.5, 0], ["Ni", "1d", 0.5, 0.5, 0.5], ["Ni", "2h", 0.5, 0.5, 0.2482], ["Ni", "4i", 0, 0.5, 0.1214], ["Ni", "4i", 0, 0.5, 0.3746], ["Ga", "1b", 0, 0, 0.5], ["Ga", "2g", 0, 0, 0.2504]], "relaxed_in": "r²SCAN", "starting_structure": "a calculated one, made by putting other elements into a structure from the Materials Project or the Crystallography Open Database and relaxing it with the learned potential PET-OMat"}, "ground_state": {"method": "r²SCAN", "program": "dft", "energy_above_hull_meV_per_atom": 0, "magnetic_order": "ferromagnetic", "kind_of_order_is_decided_in_this_method": false}, "notes_on_the_results": {"notes": ["The plasma frequency is 2.41 eV in the ab plane and 1.71 along c, with a root mean square of 2.20.", "The resistivity times λ is 20.1 × 10⁻¹⁶ Ω m² in the ab plane and 37.5 along c, with a harmonic mean of 23.8.", "The mean plasma frequency is 1.58 eV for the majority spin and 1.53 eV for the minority spin, which add in squares. In these sums the two spins have 0.09 and 0.43 states per eV and atom, with root-mean-square velocities of 3.40 and 1.51 × 10⁵ m/s. With one relaxation time, the current's spin polarisation is 3%, in favour of the majority spin.", "The remaining notes are on the crystal's structure and ground state.", "The magnetic order is undecided, since the lowest states are too close to rank with confidence. DFT often gives a metal weak moments that the real one lacks, so this one's may not be real."]}, "run_times": {"this_property": ["r²SCAN single point with band energies, 7 runs (16 atoms, 1,352 k-points, spin-polarised): from 50 s (bands at 128 k-points) to 3.2 min (bands at 308 k-points) on 16 vCPUs, summing to 9.2 min.", "BoltzTraP2, band interpolation and Boltzmann transport, 3 runs (16 atoms): from 5 s (30 bands, 57 irreducible k-points) to 9 s (31 bands, 308 irreducible k-points) on 4 vCPUs (AMD EPYC), summing to 19 s.", "Together these used 2.5 vCPU-hours."]}}